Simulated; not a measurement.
{"formula": "Ti3O3N2", "space_group": "Cmcm", "property": "surface energy and band edges", "of": {"face": "(1 0 0)", "termination": "Ti3O3N2, with Ti3O3N2 at 1.91 Å beneath it as cut"}, "method": {"name": "r²SCAN on a slab, with HSE06 for the band edges that are marked so", "program": "dft", "known_error": "In our tests on ten faces, ionisation energies were on average 0.4 eV off in HSE06 and 0.8 in r²SCAN, and up to 1.1 and 1.7 too low (MgO), and seven faces' affinities 0.3 and 0.4 eV off on average, and up to 0.9 and 1.2; the surface energy is untested."}, "notes": ["The cut breaks 8.3 Ti–N (1.98 Å) and 4.2 Ti–O (1.97 Å) bonds per nm², for the two new faces together.", "The slab is bare and stoichiometric. A learned potential (PET-OMat) chose its cut and starting positions, from which r²SCAN relaxed it, with its middle held. A reconstruction may have been missed.", "The remaining notes are on the crystal's structure and ground state.", "The gap in r²SCAN is typically 20 to 30% too narrow, by our tests."], "structure": {"cell": {"a": 3.814, "b": 9.749, "c": 9.833}, "sites": [["Ti", "4c", 0, 0.1992, 0.25], ["Ti", "8f", 0, 0.1433, 0.5528], ["O", "4c", 0, 0.7511, 0.25], ["O", "8f", 0, 0.0449, 0.118], ["N", "8f", 0, 0.3071, 0.0772]], "relaxed_in": "r²SCAN", "starting_structure": "a calculated one from the Materials Project", "slab": {"atoms": 144, "thickness_A": 17.2, "surface_cell": {"a": 9.75, "b": 9.83, "gamma": 90.0}}}, "values": {"surface_energy_J_per_m2": 1.07, "ionisation_energy_eV": 5.94, "electron_affinity_eV": 4.08, "ionisation_energy_hse06_eV": 6.41, "electron_affinity_hse06_eV": 3.67, "gap_at_face_eV": 1.86, "tensile_surface_stress_averaged_over_directions_N_per_m": 2.1, "outer_atoms_move_out_from_slab_middle_A": {"O": {"least": -0.02, "greatest": 0.14}, "Ti": -0.13, "N": 0.01}}, "ground_state": {"method": "r²SCAN", "program": "dft", "energy_above_hull_meV_per_atom": 14, "magnetic_order": "none"}, "run_times": {"this_property": ["The learned potential PET-OMat, first guess at the structure, which DFT may not use (16 atoms): 9 s on 4 vCPUs (AMD EPYC).", "The learned potential PET-OMat, screening and relaxations of candidate slabs, 3 runs (at most 128 atoms): from 53 s (1 face) to 7.9 min (15 faces) on 16 vCPUs (AMD EPYC), summing to 10 min.", "r²SCAN relaxation in a fixed cell, 6 runs (cell with vacuum): from 19 s (48 atoms, 10 k-points, 6 steps) to 78 s (144 atoms, 4 k-points, 7 steps) on 16 vCPUs (AMD EPYC), summing to 3.8 min.", "r²SCAN single point, 7 runs (cell with vacuum): from 12 s (48 atoms, 12 k-points) to 56 s (144 atoms, 9 k-points) on 16 vCPUs (AMD EPYC), summing to 3.2 min.", "r²SCAN single point, 5 runs: from 11 s (16 atoms, 90 k-points) to 27 s (16 atoms, 117 k-points) on 4 vCPUs (AMD EPYC), summing to 95 s.", "r²SCAN single point with band energies, 3 runs (cell with vacuum): from 45 s (80 atoms, 12 k-points, bands at 18 k-points) to 1.9 min (144 atoms, 9 k-points, bands at 12 k-points) on 16 vCPUs (AMD EPYC), summing to 3.4 min.", "r²SCAN single point with band energies (16 atoms, 81 k-points, bands at 1 k-point): 9 s on 4 vCPUs (AMD EPYC).", "HSE06 single point with band energies (16 atoms, 81 k-points, bands at 3 k-points): 17 s on 16 vCPUs (AMD EPYC).", "HSE06 single point, 2 runs (48 atoms, cell with vacuum): 9.2 min (6 k-points) and 11 min (8 k-points) on 16 vCPUs (AMD EPYC).", "HSE06 single point (96 atoms, 4 k-points, cell with vacuum): 27 min on 32 vCPUs (AMD EPYC).", "Together these used 25 vCPU-hours.", "These runs were for 3 cuts of its faces together."]}}